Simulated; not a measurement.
{"formula": "AlAsS4", "space_group": "P222", "property": "band gap", "method": {"name": "HSE06, without phonons or spin–orbit coupling, but for the values that name the coupling", "program": "dft", "known_error": "In our tests on 150 semiconductors to which it gave 1 to 4 eV, HSE06 missed the measured gap by 0.3 eV on average, and was up to about 1 eV too narrow in ionic ones."}, "notes": ["Coordinates of k are in the reciprocal axes of the conventional cell."], "caution": "The crystal's structure or ground state is in some doubt; see the notes after the results.", "structure": {"cell": {"a": 5.842, "b": 5.842, "c": 9.008}, "sites": [["Al", "1a", 0, 0, 0], ["Al", "1g", 0, 0.5, 0.5], ["As", "1b", 0.5, 0, 0], ["As", "1d", 0, 0, 0.5], ["S", "4u", 0.211, 0.2409, 0.374], ["S", "4u", 0.2609, 0.2154, 0.8768]], "relaxed_in": "r²SCAN+rVV10", "starting_structure": "a calculated one from the Alexandria database"}, "values": {"band_gap_eV": 2.97, "gap_type": "indirect", "valence_top_at": "zone-boundary point k = (0, 0.5, 0)", "conduction_bottom_at": "Γ", "least_direct_gap_eV": 3.07, "least_direct_gap_at": "zone-boundary point k = (0, 0.5, 0)", "band_gap_with_spin_orbit_eV": 2.97}, "ground_state": {"method": "r²SCAN+rVV10", "program": "dft", "energy_above_hull_meV_per_atom": 106, "band_gap_eV": 2.11, "magnetic_order": "none"}, "notes_on_the_results": {"notes": ["Spin–orbit coupling doesn't change the gap in r²SCAN on this structure, and so is taken not to change HSE06's.", "The remaining notes are on the crystal's structure and ground state.", "The crystal's relaxation moved far from the starting structure.", "Another structure of this formula, one built by analogy with a form of AlPS₄, in space group P-42c, lies 19 meV per atom below the crystal."]}, "run_times": {"this_property": ["HSE06 single point with band energies (12 atoms, 32 k-points, bands at 2 k-points): 20 s on 16 vCPUs (Intel Xeon).", "r²SCAN single point, 2 runs (12 atoms): 9 s (36 k-points) and 27 s (150 k-points) on 4 vCPUs.", "r²SCAN single point with band energies (12 atoms, 36 k-points, bands at 72 k-points): 9 s on 16 vCPUs (AMD EPYC).", "r²SCAN single point with band energies (12 atoms, 36 k-points, bands at 19 k-points): 14 s on 4 vCPUs (AMD EPYC).", "r²SCAN+SOC single point with band energies (12 atoms, 36 k-points, with a search for the band edges over many further k-points): 55 s on 16 vCPUs (AMD EPYC).", "Together these used 26 vCPU-minutes.", "Of these, the runs added for a study of the band edges with spin–orbit coupling (methods run: r²SCAN, r²SCAN+SOC) used 20 vCPU-minutes.", "A calculation may also rest on runs that weren't added for it."]}}